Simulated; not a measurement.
{"material": "β-Al₁.₂₅In₀.₅Ga₀.₂₅O₃/β-Al₀.₅Ga₁.₅O₃ on β-Ga₂O₃(001)", "family": "junctions of β-Ga₂O₃'s alloys", "design": {"substrate": "beta-Ga2O3", "face": "001", "first": "beta-Al1.25In0.5Ga0.25O3", "second": "beta-Al0.5Ga1.5O3"}, "junction": "β-Al₁.₂₅In₀.₅Ga₀.₂₅O₃/β-Al₀.₅Ga₁.₅O₃ on β-Ga₂O₃(001)", "structure": "β-gallia", "substrate": "β-Ga₂O₃", "face": "(001)", "method": {"program": "dft", "version": "0.2.0 for most permittivities and relaxations of superlattices", "settings": "PAW at 520 eV. Each layer is relaxed in r²SCAN as a strained bulk crystal. Its band edges are those of a dielectric-dependent hybrid, which is PBE0 with its share of exact exchange set once to the inverse of the layer's electronic permittivity in r²SCAN. r²SCAN adds the shifts from a finer k-mesh and from spin–orbit coupling. The potentials at the atoms of an r²SCAN superlattice line up the two layers, whose middles are held while the interfaces relax, and the barriers are the mean of its two interfaces'."}, "check_against_measurements": {"summary": "The barrier for electrons was compared with 10 measured junctions of β-(Al,Ga)₂O₃ on β-Ga₂O₃ (Bhuiyan et al., 2020, 2021 and 2023; Wakabayashi et al., 2018), each a valence offset from photoemission plus measured gaps, with up to 52% Al, which was rounded to eighths. Its mean error was 0.07 eV in a value and 0.12 eV in a change between two junctions, but nine of the ten come from one laboratory and are uncertain by 0.15 to 0.2 eV, and four are on (100), which isn't offered here since its calculated value depends by up to 0.2 eV on where the alloy's cell is cut. The barrier for holes, on which the type of alignment rests, failed its check, and the face's effect, alloys with In or more Al, other substrates and the gaps are unchecked.", "properties": {"barrier for electrons": {"bar": "met", "least_change_taken_as_resolved": "0.2 eV"}}, "failed": {"barrier for holes": "an error in a change of 0.133 eV, against a bar of 0.06 and 0.125 for predicting no change"}}, "warnings": "An alloy is one small ordered cell, the interfaces are undoped, and the atoms don't vibrate. Whether a layer could be grown, or would relax its strain, separate or take another structure, is untested.", "definitions": "The barrier for electrons is the second layer's conduction edge less the first's, and that for holes is the first's valence edge less the second's. Of the four methods, the last is the result, and the only one that the check against measurements speaks of. The substrate only sets the lattice in the plane. Strain is positive under tension, against a lattice that in an alloy is interpolated linearly between calculated ones.", "barriers_from_the_first_layer_into_the_second_eV": {"r²SCAN": {"electrons": -0.104, "holes": 0.052}, "HSE06": {"electrons": -0.029, "holes": 0.031}, "dielectric-dependent hybrid": {"electrons": -0.093, "holes": -0.112}, "that hybrid with spin–orbit coupling": {"electrons": -0.094, "holes": -0.113}}, "calculated_alignment": "between straddling and staggered, as one barrier is under 0.1 eV", "layers": [{"material": "β-Al₁.₂₅In₀.₅Ga₀.₂₅O₃", "is_an_ordered_model_of_an_alloy": true, "strains_along_the_cell_vectors_in_the_plane_percent": [-0.69, -0.43], "principal_strains_in_the_plane_percent": [-0.69, -0.43], "strain_along_the_growth_percent": 0.92, "mean_bonds_A": {"In–O": 2.135, "Al–O": 1.969, "Al–O in tetrahedra": 1.781, "Ga–O in tetrahedra": 1.822}, "electronic_permittivity_r2scan": 3.32, "share_of_exact_exchange": 0.301, "orbitals_of_the_edges_r2scan": {"valence": {"O 2p": 0.969, "Al 3p": 0.018}, "conduction": {"O 2s": 0.272, "O 2p": 0.116, "In 5s": 0.272, "In 5p": 0.021, "Al 3s": 0.169, "Al 3p": 0.009, "Ga 4s": 0.139}}, "gap_eV": {"r²SCAN": 3.283, "HSE06": 4.355, "dielectric-dependent hybrid": 5.596, "that hybrid with spin–orbit coupling": 5.597}, "structure_before_relaxing_A": {"symbols": ["O", "O", "O", "O", "O", "O", "O", "O", "O", "O", "O", "O", "In", "Al", "In", "Al", "Al", "Al", "Al", "Ga"], "cell": [[12.254, 0.0, 0.0], [0.0, 3.039, 0.0], [-1.306911, 0.0, 5.666721]], "positions": [[1.87815, 0.0, 0.623339], [8.00515, 1.5195, 0.623339], [5.742108, 0.0, 1.456347], [11.869108, 1.5195, 1.456347], [9.562938, 0.0, 2.476357], [3.435938, 1.5195, 2.476357], [1.384151, 0.0, 3.190364], [7.511151, 1.5195, 3.190364], [5.204981, 0.0, 4.210374], [-0.922019, 1.5195, 4.210374], [9.068939, 0.0, 5.043382], [2.941939, 1.5195, 5.043382], [7.67727, 0.0, 1.77935], [1.55027, 1.5195, 1.77935], [3.269819, 0.0, 3.887371], [9.396819, 1.5195, 3.887371], [10.883223, 0.0, 1.161678], [4.756223, 1.5195, 1.161678], [0.063865, 0.0, 4.505043], [6.190865, 1.5195, 4.505043]]}, "structure_after_relaxing_A": {"symbols": ["O", "O", "O", "O", "O", "O", "O", "O", "O", "O", "O", "O", "In", "Al", "In", "Al", "Al", "Al", "Al", "Ga"], "cell": [[12.254, 0.0, 0.0], [0.0, 3.039, 0.0], [-1.25733, 0.0, 5.699802]], "positions": [[1.678451, -0.0, 0.550338], [8.138955, 1.5195, 0.585813], [5.563626, 0.0, 1.431339], [11.833098, 1.5195, 1.427798], [9.790646, -0.0, 2.593938], [3.294132, 1.5195, 2.249157], [1.210639, -0.0, 3.105833], [7.735974, 1.5195, 3.429571], [5.360716, 0.0, 4.21446], [-0.826198, 1.5195, 4.266295], [9.326272, -0.0, 5.14044], [2.916772, 1.5195, 5.178685], [7.698885, -0.0, 1.913306], [1.407946, 1.5195, 1.674383], [3.253232, 0.0, 3.8092], [9.605943, 1.5195, 4.008226], [10.952068, -0.0, 1.193914], [4.674655, 1.5195, 1.132131], [0.041026, -0.0, 4.501493], [6.309859, 1.5195, 4.591696]]}}, {"material": "β-Al₀.₅Ga₁.₅O₃", "is_an_ordered_model_of_an_alloy": true, "strains_along_the_cell_vectors_in_the_plane_percent": [0.92, 1.06], "principal_strains_in_the_plane_percent": [0.92, 1.06], "strain_along_the_growth_percent": -0.59, "mean_bonds_A": {"Al–O": 1.951, "Ga–O": 1.999, "Ga–O in tetrahedra": 1.849}, "electronic_permittivity_r2scan": 3.57, "share_of_exact_exchange": 0.28, "orbitals_of_the_edges_r2scan": {"valence": {"O 2p": 0.985, "Ga 3d": 0.01}, "conduction": {"O 2s": 0.305, "O 2p": 0.045, "Al 3s": 0.077, "Ga 4s": 0.563, "Ga 4p": 0.009}}, "gap_eV": {"r²SCAN": 3.231, "HSE06": 4.358, "dielectric-dependent hybrid": 5.39, "that hybrid with spin–orbit coupling": 5.391}, "structure_before_relaxing_A": {"symbols": ["O", "O", "O", "O", "O", "O", "O", "O", "O", "O", "O", "O", "Al", "Ga", "Al", "Ga", "Ga", "Ga", "Ga", "Ga"], "cell": [[12.254, 0.0, 0.0], [0.0, 3.039, 0.0], [-1.37286, 0.0, 5.559952]], "positions": [[1.870895, 0.0, 0.611595], [7.997895, 1.5195, 0.611595], [5.725159, 0.0, 1.428908], [11.852159, 1.5195, 1.428908], [9.534118, 0.0, 2.429699], [3.407118, 1.5195, 2.429699], [1.347022, 0.0, 3.130253], [7.474022, 1.5195, 3.130253], [5.155981, 0.0, 4.131044], [-0.971019, 1.5195, 4.131044], [9.010245, 0.0, 4.948357], [2.883245, 1.5195, 4.948357], [7.656562, 0.0, 1.745825], [1.529562, 1.5195, 1.745825], [3.224578, 0.0, 3.814127], [9.351578, 1.5195, 3.814127], [10.869704, 0.0, 1.13979], [4.742704, 1.5195, 1.13979], [0.011436, 0.0, 4.420162], [6.138436, 1.5195, 4.420162]]}, "structure_after_relaxing_A": {"symbols": ["O", "O", "O", "O", "O", "O", "O", "O", "O", "O", "O", "O", "Al", "Ga", "Al", "Ga", "Ga", "Ga", "Ga", "Ga"], "cell": [[12.254, 0.0, 0.0], [0.0, 3.039, 0.0], [-1.407166, 0.0, 5.559768]], "positions": [[1.867598, 0.0, 0.611513], [7.915842, 1.5195, 0.636175], [5.770689, 0.0, 1.440242], [11.859585, 1.5195, 1.445513], [9.446113, -0.0, 2.381361], [3.41795, 1.5195, 2.460715], [1.400721, 0.0, 3.178407], [7.428883, 1.5195, 3.099052], [5.076145, -0.0, 4.119525], [-1.012752, 1.5195, 4.114254], [8.979236, -0.0, 4.948254], [2.930992, 1.5195, 4.923593], [7.609918, -0.0, 1.73803], [1.535847, 1.5195, 1.765128], [3.236915, 0.0, 3.821738], [9.310986, 1.5195, 3.79464], [10.857076, 0.0, 1.156322], [4.765318, 1.5195, 1.150138], [-0.010243, 0.0, 4.403445], [6.081516, 1.5195, 4.40963]]}}], "superlattice": {"thicknesses_A": {"β-Al₀.₅Ga₁.₅O₃": 13.9, "β-Al₁.₂₅In₀.₅Ga₀.₂₅O₃": 14.2}, "atoms_held": [1, 4, 7, 10, 13, 16, 19, 21, 23, 25, 26, 28, 31, 34, 37, 39, 41, 44, 46, 48, 51, 53, 54, 56, 58, 60, 63, 66, 69, 72, 75, 78, 80, 82, 85, 88, 91, 93, 95, 98], "structure_before_relaxing_A": {"symbols": ["O", "O", "O", "O", "O", "O", "O", "O", "O", "O", "O", "O", "O", "O", "O", "O", "O", "O", "O", "O", "O", "O", "O", "O", "O", "O", "O", "O", "O", "O", "Al", "Al", "Al", "Ga", "Ga", "Ga", "Al", "Al", "Ga", "Ga", "Ga", "Ga", "Ga", "Ga", "Ga", "Ga", "Ga", "Ga", "Ga", "Ga", "O", "O", "O", "O", "O", "O", "O", "O", "O", "O", "O", "O", "O", "O", "O", "O", "O", "O", "O", "O", "O", "O", "O", "O", "O", "O", "O", "O", "O", "O", "In", "In", "Al", "Al", "In", "In", "In", "Al", "Al", "Al", "Al", "Al", "Al", "Al", "Al", "Al", "Al", "Ga", "Ga", "Ga"], "cell": [[12.254, 0.0, 0.0], [0.0, 3.039, 0.0], [5.59276, 0.0, 28.148925]], "positions": [[1.867598, 0.0, 0.611513], [12.714432, 0.0, 6.171281], [11.307266, 0.0, 11.731049], [7.915842, 1.5195, 0.636175], [6.508676, 1.5195, 6.195943], [5.10151, 1.5195, 11.755711], [5.770689, 0.0, 1.440242], [4.363523, 0.0, 7.00001], [2.956357, 0.0, 12.559778], [11.859585, 1.5195, 1.445513], [10.452419, 1.5195, 7.005281], [9.045253, 1.5195, 12.565049], [9.446113, 0.0, 2.381361], [8.038947, 0.0, 7.941129], [6.631781, 0.0, 13.500897], [3.41795, 1.5195, 2.460715], [2.010784, 1.5195, 8.020483], [12.857618, 1.5195, 13.580251], [1.400721, 0.0, 3.178407], [12.247555, 0.0, 8.738175], [7.428883, 1.5195, 3.099052], [6.021717, 1.5195, 8.65882], [5.076145, 0.0, 4.119525], [3.668979, 0.0, 9.679293], [11.241248, 1.5195, 4.114254], [9.834082, 1.5195, 9.674022], [8.979236, 0.0, 4.948254], [7.57207, 0.0, 10.508022], [2.930992, 1.5195, 4.923593], [13.777826, 1.5195, 10.483361], [7.609918, 0.0, 1.73803], [6.202752, 0.0, 7.297798], [4.795586, 0.0, 12.857566], [1.535847, 1.5195, 1.765128], [12.382681, 1.5195, 7.324896], [10.975515, 1.5195, 12.884664], [3.236915, 0.0, 3.821738], [14.083749, 0.0, 9.381506], [9.310986, 1.5195, 3.79464], [7.90382, 1.5195, 9.354408], [10.857076, 0.0, 1.156322], [9.44991, 0.0, 6.71609], [8.042744, 0.0, 12.275858], [4.765318, 1.5195, 1.150138], [3.358152, 1.5195, 6.709906], [14.204986, 1.5195, 12.269674], [12.243757, 0.0, 4.403445], [10.836591, 0.0, 9.963213], [6.081516, 1.5195, 4.40963], [4.67435, 1.5195, 9.969398], [9.785871, 0.0, 17.299659], [8.528541, 0.0, 22.999461], [3.992375, 1.5195, 17.335134], [14.989045, 1.5195, 23.034936], [13.671046, 0.0, 18.18066], [12.413716, 0.0, 23.880462], [7.686518, 1.5195, 18.177119], [6.429188, 1.5195, 23.876921], [5.644066, 0.0, 19.343259], [16.640736, 0.0, 25.043061], [11.401552, 1.5195, 18.998478], [10.144222, 1.5195, 24.69828], [10.575389, 0.0, 14.155352], [9.318059, 0.0, 19.855154], [8.060729, 0.0, 25.554956], [4.846724, 1.5195, 14.47909], [15.843394, 1.5195, 20.178892], [14.586064, 1.5195, 25.878694], [14.725466, 0.0, 15.263979], [13.468136, 0.0, 20.963781], [12.210806, 0.0, 26.663583], [8.538552, 1.5195, 15.315814], [7.281222, 1.5195, 21.015616], [6.023892, 1.5195, 26.715418], [6.437022, 0.0, 16.189959], [5.179692, 0.0, 21.889761], [16.176362, 0.0, 27.589563], [12.281522, 1.5195, 16.228204], [11.024192, 1.5195, 21.928006], [9.766862, 1.5195, 27.627808], [15.806305, 0.0, 18.662627], [14.548975, 0.0, 24.362429], [9.515366, 1.5195, 18.423704], [8.258036, 1.5195, 24.123506], [12.617982, 0.0, 14.858719], [11.360652, 0.0, 20.558521], [10.103322, 0.0, 26.258323], [6.716693, 1.5195, 15.057745], [5.459363, 1.5195, 20.757547], [16.456033, 1.5195, 26.457349], [6.805488, 0.0, 17.943235], [5.548158, 0.0, 23.643037], [12.782075, 1.5195, 17.881452], [11.524745, 1.5195, 23.581254], [9.405776, 0.0, 15.551012], [8.148446, 0.0, 21.250814], [6.891116, 0.0, 26.950616], [3.420609, 1.5195, 15.641215], [14.417279, 1.5195, 21.341017], [13.159949, 1.5195, 27.040819]]}, "structure_after_relaxing_A": {"symbols": ["O", "O", "O", "O", "O", "O", "O", "O", "O", "O", "O", "O", "O", "O", "O", "O", "O", "O", "O", "O", "O", "O", "O", "O", "O", "O", "O", "O", "O", "O", "Al", "Al", "Al", "Ga", "Ga", "Ga", "Al", "Al", "Ga", "Ga", "Ga", "Ga", "Ga", "Ga", "Ga", "Ga", "Ga", "Ga", "Ga", "Ga", "O", "O", "O", "O", "O", "O", "O", "O", "O", "O", "O", "O", "O", "O", "O", "O", "O", "O", "O", "O", "O", "O", "O", "O", "O", "O", "O", "O", "O", "O", "In", "In", "Al", "Al", "In", "In", "In", "Al", "Al", "Al", "Al", "Al", "Al", "Al", "Al", "Al", "Al", "Ga", "Ga", "Ga"], "cell": [[12.254, 0.0, 0.0], [0.0, 3.039, 0.0], [5.59276, 0.0, 28.148925]], "positions": [[1.770441, 0.0, 0.498287], [12.714432, 0.0, 6.171281], [11.257692, 0.0, 11.728659], [7.980324, 1.5195, 0.718842], [6.508676, 1.5195, 6.195943], [5.164714, 1.5195, 11.786631], [5.81925, 0.0, 1.432962], [4.363523, 0.0, 7.00001], [3.047532, 0.0, 12.630117], [11.83972, 1.5195, 1.478657], [10.452419, 1.5195, 7.005281], [8.998919, 1.5195, 12.504832], [9.471969, 0.0, 2.402373], [8.038947, 0.0, 7.941129], [6.723704, 0.0, 13.611188], [3.394427, 1.5195, 2.451629], [2.010784, 1.5195, 8.020483], [12.860963, 1.5195, 13.42455], [1.391915, 0.0, 3.152732], [12.247555, 0.0, 8.738175], [7.440984, 1.5195, 3.125803], [6.021717, 1.5195, 8.65882], [5.070778, 0.0, 4.093159], [3.668979, 0.0, 9.679293], [11.244386, 1.5195, 4.142822], [9.834082, 1.5195, 9.674022], [8.979236, 0.0, 4.948254], [7.543086, 0.0, 10.498145], [2.930992, 1.5195, 4.923593], [13.812671, 1.5195, 10.48702], [7.645897, 0.0, 1.81082], [6.202752, 0.0, 7.297798], [4.920983, 0.0, 12.926737], [1.521046, 1.5195, 1.683713], [12.382681, 1.5195, 7.324896], [10.883581, 1.5195, 12.863235], [3.204358, 0.0, 3.816229], [14.083749, 0.0, 9.381506], [9.342681, 1.5195, 3.809753], [7.90382, 1.5195, 9.354408], [10.864233, 0.0, 1.132255], [9.44991, 0.0, 6.71609], [8.013229, 0.0, 12.271448], [4.7906, 1.5195, 1.223929], [3.358152, 1.5195, 6.709906], [14.309842, 1.5195, 12.245381], [12.243757, 0.0, 4.403445], [10.828663, 0.0, 9.96054], [6.081516, 1.5195, 4.40963], [4.691752, 1.5195, 9.991481], [9.755084, 0.0, 17.299429], [8.528541, 0.0, 22.999461], [4.054194, 1.5195, 17.335435], [14.989045, 1.5195, 23.034936], [13.671046, 0.0, 18.18066], [12.406012, 0.0, 23.868232], [7.686518, 1.5195, 18.177119], [6.430351, 1.5195, 23.891401], [5.644066, 0.0, 19.343259], [16.630897, 0.0, 25.020663], [11.401552, 1.5195, 18.998478], [10.15255, 1.5195, 24.71267], [10.63824, 0.0, 14.272963], [9.318059, 0.0, 19.855154], [8.075651, 0.0, 25.552941], [4.825853, 1.5195, 14.289675], [15.843394, 1.5195, 20.178892], [14.565292, 1.5195, 25.873638], [14.791384, 0.0, 15.378891], [13.468136, 0.0, 20.963781], [12.249719, 0.0, 26.660919], [8.479835, 1.5195, 15.267271], [7.281222, 1.5195, 21.015616], [6.008925, 1.5195, 26.721763], [6.383285, 0.0, 16.167292], [5.179692, 0.0, 21.889761], [16.114579, 0.0, 27.48591], [12.258414, 1.5195, 16.272094], [11.024192, 1.5195, 21.928006], [9.782304, 1.5195, 27.655872], [15.806305, 0.0, 18.662627], [14.510693, 0.0, 24.360079], [9.515366, 1.5195, 18.423704], [8.271282, 1.5195, 24.127052], [12.722156, 0.0, 14.953029], [11.360652, 0.0, 20.558521], [10.132347, 0.0, 26.287081], [6.627465, 1.5195, 15.022799], [5.459363, 1.5195, 20.757547], [16.445493, 1.5195, 26.377125], [6.788432, 0.0, 17.934098], [5.548158, 0.0, 23.643037], [12.792226, 1.5195, 17.901593], [11.524745, 1.5195, 23.581254], [9.367504, 0.0, 15.565404], [8.148446, 0.0, 21.250814], [6.898376, 0.0, 26.922372], [3.527801, 1.5195, 15.602397], [14.417279, 1.5195, 21.341017], [13.179122, 1.5195, 27.111384]]}}, "run_times": ["r²SCAN relaxation of a strained layer in the DFT code, 2 runs (20 atoms): 18 to 49 s each on 16 vCPUs (AMD EPYC, Intel Xeon).", "r²SCAN bands and permittivity of a strained layer in the DFT code, 2 runs (20 atoms): 69 to 275 s each on 16 vCPUs (AMD EPYC, Intel Xeon).", "r²SCAN, HSE06, dielectric-dependent hybrid and spin–orbit levels of a strained layer in the DFT code, 2 runs (20 atoms): 55 to 227 s each on 16 vCPUs (AMD EPYC, Intel Xeon).", "r²SCAN relaxation of the superlattice (100 atoms): 102 s on 16 vCPUs (AMD EPYC)."]}